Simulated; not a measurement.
{"formula": "CrIrO4", "space_group": "P2/c", "property": "Mössbauer parameters", "of": {"nucleus": "193Ir"}, "method": {"name": "r²SCAN", "program": "dft", "known_error": "These runs use the DFT code's usual PAW data, as the ground state did."}, "notes": ["The hyperfine field rests on the calculated magnetic order, leaves out its orbital and dipolar parts, which can be as large, and isn't given as a value. It has hardly been tested at this nucleus, and may be several times off.", "Spin–orbit coupling is left out, which can move the gradients at and beside Ir. In our tests it moved some heavy elements' by next to nothing, and Bi's in Bi₂Se₃ by over half.", "The gradients are those of the magnetic state, whose order, uneven filling of the orbitals or slight distortion can give a site a gradient or an asymmetry that the structure's symmetry forbids.", "The gradient at Ir depends on how its open d shell is filled, which spin–orbit coupling, left out here, can change. In our tests on four salts of Fe with nearly degenerate d orbitals, the splittings were mostly 1.6 to 3 times too large.", "The remaining notes are on the crystal's structure and ground state.", "The magnetic orders were compared without spin–orbit coupling, which is strong on Ir, and can change which is lowest.", "r²SCAN+U can choose the wrong magnetic order, or give one to a crystal that really has none."], "caution": "The crystal's structure or ground state is in some doubt; see the notes after the results.", "values": {"sites": {"Ir": {"isomer_shift_mm_per_s": -0.61, "quadrupole_splitting_mm_per_s": 2.4, "Vzz_1e21_V_per_m2": 14.6, "asymmetry": 0.63, "Vzz_axis": "along a", "contact_hyperfine_field_T": null}}}, "structure": {"cell": {"a": 4.32, "b": 5.537, "c": 5.065, "beta": 90.78}, "sites": [["Cr", "2e", 0, 0.1392, 0.25], ["Ir", "2f", 0.5, 0.6472, 0.25], ["O", "4g", 0.2328, 0.1138, 0.581], ["O", "4g", 0.2626, 0.382, 0.0807]], "relaxed_in": "r²SCAN+U (U = 1 eV on Cr)", "starting_structure": "a calculated one from the Open Quantum Materials Database"}, "ground_state": {"method": "r²SCAN+U", "program": "dft", "energy_above_hull_meV_per_atom": 63, "magnetic_order": "ferrimagnetic"}, "notes_on_the_results": {"notes": ["The parameters are for atoms at rest. Velocities are for the γ ray of 73 keV. They are calculated without the U, on the structure and in the magnetic order that r²SCAN+U gave. The splitting has the sign of eQVzz, for the ground level's tabulated quadrupole moment Q of +751 mb (Stone, IAEA, INDC(NDS)-0833, 2021).", "At Ir the calculation gives a contact hyperfine field of +50.0 T, counted as positive along the crystal's net spin moment.", "By Löwdin's projections in the DFT code, Ir's d orbitals hold 6.91 electrons, and dxy + dx²−y² − (dxz + dyz)/2 − dz² is +0.08, with z along the axis of Vzz. These counts move charge from anions to cations, so they compare only between sites with like neighbours, and to about 0.03 electron. A positive imbalance makes Vzz more positive, but uneven p orbitals, which aren't counted, often outweigh it.", "The isomer shift is against Ir metal, from the density at the nucleus by a straight line that is fitted to the measured shifts of 7 sites. So few sites make the known error itself unsure, and five of them are complex ions, which we calculated in salts of our own choice.", "The remaining notes are on the crystal's structure and ground state.", "The crystal's relaxation began in space group P-1 with 12 atoms in the primitive cell, and ended within 0.03 Å of the higher symmetry of space group P2/c.", "The crystal lies 63 meV per atom above another structure of this formula, one from the Materials Project in space group Cmmm.", "The electrons with a U may settle in several states, and this is the lowest that a search found in this cell.", "The crystal comes out as a metal with its U, which suits insulators: a U favours moments, and an order of charges or orbitals that would open a gap can be missed.", "Spin–orbit coupling takes the ground state's density of states at the Fermi level from 0.33 to 0.40 per eV per atom."]}, "run_times": {"this_property": ["r²SCAN single point with electric field gradients (12 atoms, 1,584 k-points, spin-polarised): 44 s on 16 vCPUs (Intel Xeon).", "r²SCAN single point with electric field gradients on a coarser k-mesh as a check (12 atoms, 720 k-points, spin-polarised): 3.4 min on 4 vCPUs (Intel Xeon).", "r²SCAN single point (12 atoms, 72 k-points, spin-polarised): 31 s on 4 vCPUs (Intel Xeon).", "r²SCAN single point, 2 runs (12 atoms, 720 k-points, spin-polarised): 43 to 47 s each on 16 vCPUs (Intel Xeon).", "Together these used 52 vCPU-minutes."]}}